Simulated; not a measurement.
{"formula": "Sb6O13", "space_group": "Imm2", "property": "refractive index and optical absorption", "method": {"name": "r²SCAN by independent particles, moved to HSE06's gap, without excitons, local fields, phonons or spin–orbit coupling", "program": "dft", "known_error": "In our tests on 54 crystals with direct gaps over 1.2 eV, it missed the refractive index measured below the gap by 3% on average, while Abbe numbers were about a quarter too high, and absorption near the edge was often only half the measured."}, "notes": ["If p, d or f levels of Sb form a band edge, spin–orbit coupling mixes them, which can brighten a weak or forbidden transition, though not one that parity forbids, and can shrink the spread between polarisations.", "The onsets share the error of HSE06's gap. In our tests on 31 oxides and halides of Zn, Cd, Ga, In, Ge, Sn or Sb, HSE06's gap was nearly always narrower than the measured one, by 0.55 eV on average.", "The remaining notes are on the crystal's structure and ground state.", "The gap in r²SCAN is typically 20 to 30% too narrow, by our tests."], "structure": {"cell": {"a": 7.235, "b": 7.259, "c": 10.422}, "sites": [["Sb", "4c", 0.2349, 0, 0], ["Sb", "4c", 0.25, 0, 0.4875], ["Sb", "4d", 0, 0.2528, 0.2416], ["O", "2a", 0, 0, 0.1686], ["O", "2a", 0, 0, 0.5546], ["O", "2a", 0, 0, 0.9115], ["O", "2b", 0, 0.5, 0.3063], ["O", "2b", 0, 0.5, 0.9224], ["O", "8e", 0.1908, 0.2884, 0.1069], ["O", "8e", 0.1959, 0.2081, 0.3678]], "relaxed_in": "r²SCAN", "starting_structure": "a calculated one from the Materials Project"}, "values": {"refractive_index_at_long_wavelengths": 1.98, "electronic_permittivity": 3.91, "refractive_index_at_589_nm": 2.03, "refractive_index_at_589_nm_by_polarisation": {"along a": 2.0, "along b": 2.08, "along c": 2.0}, "birefringence_at_long_wavelengths": 0.079, "birefringence_at_589_nm": 0.087, "abbe_number": 27, "onset_of_direct_absorption_at_1_per_μm_eV": 4.09, "onset_above_band_gap_eV": 0.87, "onset_of_direct_absorption_at_10_per_μm_eV": 4.91, "direct_absorption_at_589_nm_per_μm": 0, "efficiency_of_an_ideal_solar_cell_0.5_μm_thick_by_direct_absorption_percent": 0.1}, "ground_state": {"method": "r²SCAN", "program": "dft", "energy_above_hull_meV_per_atom": 55, "magnetic_order": "none"}, "notes_on_the_results": {"notes": ["Every transition is moved up by 0.91 eV, which makes the least direct gap 3.66 eV, as in HSE06. The band gap in HSE06 is 3.22 eV, and without phonons nothing is absorbed between the two.", "The transition across r²SCAN's least direct gap, at Γ, is forbidden or nearly so: its Kane energy 2|p|²/m is under 0.01 eV. The first transition at that point whose mean Kane energy is 1 eV or more lies 2.74 eV higher.", "Direct absorption that is under 1 per μm, but can still matter in a thick piece, begins at the least direct gap of 3.66 eV.", "Some polarisation reaches 1 per μm at 3.86 eV, and at 4.31 eV all of them do, a spread of 0.45 eV. By axis, it is first reached at 3.86 eV along a, 4.13 eV along b and 4.31 eV along c.", "Up to 11 eV, the mean ε₂, smoothed by 0.1 eV, has peaks of 4.0 at 5.9 eV and 4.6 at 7.5 eV."]}, "run_times": {"this_property": ["HSE06 single point with band energies (19 atoms, 48 k-points, bands at 5 k-points): 51 s on 16 vCPUs (Intel Xeon).", "r²SCAN single point with independent-particle optics (19 atoms, 72 k-points, 36-point k-mesh for the optics, 143 bands, k·p interpolation between the k-points): 65 s on 4 vCPUs (AMD EPYC).", "r²SCAN single point with independent-particle optics (19 atoms, 72 k-points, 1 k-point for the optics, 31 empty bands): 29 s on 4 vCPUs (AMD EPYC).", "Together these used 20 vCPU-minutes."]}}